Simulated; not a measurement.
{"title": "On InF₃(01-12), SiHCl(CH₃)₂ hands one Cl to one In atom, and leaves with one of the surface's halogen atoms", "sort": "barrier of a ligand exchange", "process": "A model of a step in thermal atomic layer etching. Materials and reagents are varied systematically, so this pair needn't be a known or workable etch.", "equation": "F* + SiHCl(CH₃)₂ → Cl* + SiHF(CH₃)₂", "notation": "A star marks what is bound to the surface. Each gas is the one written molecule, though some would condense or form dimers, as those of Al and Ga do strongly.", "surface": "InF₃(01-12). The reacting atom is one of the top In atoms, chosen for its low coordination. It starts with 6 F as neighbours, of which no F is terminal. Only paths that hand the ligand to that atom were searched.", "series": [{"series": "On fluorides and fluorinated surfaces, SiHCl(CH₃)₂ hands one Cl to a metal atom, and leaves with one of the surface's halogen atoms", "what_changes": "the surface", "here": "InF₃(01-12)"}, {"series": "On InF₃(01-12), a reagent hands one Cl to one In atom, and leaves with one of the surface's halogen atoms", "what_changes": "the reagent", "here": "SiHCl(CH₃)₂"}, {"series": "On InF₃(01-12), a compound of Si hands one Cl to one In atom, and leaves with one of the surface's halogen atoms", "what_changes": "the ligands that stay", "here": "SiHCl(CH₃)₂"}], "method": {"slab": "The slab was cut from the crystal, at r²SCAN+rVV10's lattice, as a stoichiometric and nonpolar one whose ending the learned potential PET-MAD chose. Both its sides were relaxed in r²SCAN+rVV10 before its lowest atoms were held. As it relaxed, the face rebuilt itself, so that its top octahedra share edges in pairs, and none has a terminal F. For this record DFT relaxed all but the 24 held atoms of the slab's 96 (In₂₄F₇₂), in a periodic cell of 11.46 by 11.74 Å at 61° (1.17 nm²) that is 27.5 Å high.", "dft": "Plane-wave PAW DFT, with a cutoff of 570 eV (around which the plane waves fade out), the Γ point alone, Gaussian smearing of 0.02 eV and a dipole correction. Each gas is one molecule in a box, at the same cutoff. Structures were converged on r²SCAN+rVV10's own forces, to 0.03 eV/Å unless a doubt says otherwise, by our optimiser, in which a learned potential only chooses the next point. Each energy is then a single point with a search for lower electronic states, magnetic ones included. The values in HSE06-D3(BJ), rev-vdW-DF2, RPBE and ωB97M-V are such single points on r²SCAN+rVV10's structures, and not those methods' own minima or saddles. RPBE has no dispersion term, so can put a state that dispersion binds, as it does a large adsorbed molecule, far too high.", "search": "Paths were searched with the potential PET-MAD (PET-MAD-S 1.6, learned from r²SCAN without spin), with D3(BJ) added. From 16 choices of reacting atoms it relaxed 218 poses with the bonds half made, tried to climb from 37 of them to saddles, and drove the bonds from 20 other starts, and found 19 paths, repeats included. The choices were of these sorts: Si goes to a bridging F of the same In atom; Si goes to a bridging F that isn't bonded to that In atom. 3 of the lowest paths were then tried in DFT. The record gives one that runs downhill from the gas if there is one, and otherwise the lowest, preferring those without side reactions. Each saddle has a negative curvature in DFT, and was followed down on both sides. A lower path, or another reaction altogether, may exist. Any barrier between the gas and the path's start wasn't searched for in DFT. Where a path's products lie above its saddle, it was ranked mostly by their energy in the potential. The potential also searched for deeper bound states, from about 30 starts in which the ligand had already passed.", "zero_point_terms": "They are harmonic, from the vibrations of 19 atoms at and around the reacting bonds, with all the others held.", "warnings": "The optimiser's points go through the program's interface for dynamics, which can warn of a trajectory's energy whenever the search jumps to an unrelated structure. A real change of electronic state at a given structure shows against its single point, and is then listed as a doubt."}, "known_errors": ["This sort missed our check against the temperatures at which chlorosilanes begin to exchange Cl for F on fluoride powders, which tests only an order. Over 14 cases, the path's highest point over the free reagent in r²SCAN+rVV10 put 16 of 22 like pairs (73%) in the measured order, where the mark was 75% and chance gives 50%. No other reagent or sort of surface was tested. Si(CH₃)₄, which doesn't react, lay above SiCl₄ on 5 of the 5 fluorides that have both values, where the mark was 5 of 6. No single step's measured barrier was found.", "A search with twice the effort and another seed led DFT to a highest saddle or a product over 0.1 eV lower in 8 of 28 repeated cases (by up to 1.19 eV), and to another sort of outcome in 3. On bare oxides alone, it found a lower one in 4 of 7. A finer k-mesh changed 14 cases' energies by 0.003 eV on average (0.4% of their mean size), and by at most 0.01.", "Molecules and crystals passed our check of the changes between like cases, against measured or tabulated enthalpies, which include the vibrations that these energies lack. r²SCAN+rVV10's mean errors, with their shares of the enthalpies' mean size, were 0.17 eV (5%) for 19 sublimations of halides, 0.10 eV (9%) for 13 gaseous dimers and adducts, 0.31 eV (33%) for 9 gas reactions that each exchange two to four F for Cl (half of it from InF₃ alone) and 0.33 eV (35%) for 4 reactions that form gaseous acetylacetonates. In the first two groups its values mostly lie above the enthalpies. On r²SCAN+rVV10's structures the four shares were 4, 8, 50 and 52% in HSE06-D3(BJ); 11, 10, 39 and 46% in rev-vdW-DF2; 43, 42, 41 and 53% in RPBE; 4, 5, 35 and 24% in ωB97M-V.", "Energies are electronic ones, extrapolated to no smearing, with no zero-point, thermal or entropy terms and no spin–orbit coupling. They hold for this slab and coverage, and the slab's size wasn't varied for this case."], "reacting_bonds": {"site_and_mechanism": "Si goes to a bridging F of the same In atom", "bonds_to_form": ["Cl99–In22", "Si97–F91"], "bonds_to_break": ["Si97–Cl99"], "bonds_free_to_break_or_stay": ["F91–In22"]}, "outcome": "One saddle was found on the path. This path's largest rise is from the path's end to the products apart. Off this path, a larger rise is the leaving molecule's desorption (with any later settling of the surface), after the exchange, from the most strongly bound state that a separate search found.", "values": [{"quantity": "barrier", "definition": "The energy of the saddle less that of the adsorbed complex. The path itself starts 0.05 eV above the latter, and no barrier between those two was calculated.", "eV": {"r²SCAN+rVV10": 0.25, "HSE06-D3(BJ)": 0.23, "rev-vdW-DF2": 0.21, "RPBE": 0.29, "ωB97M-V": 0.21}, "agreement": "The slab's 4 methods with dispersion span 0.04 eV, or 16% of r²SCAN+rVV10's value.", "zero_point_term_to_add_eV": {"r²SCAN+rVV10": -0.02}}, {"quantity": "saddle's energy from the gas", "definition": "The energy of the saddle less that of the reactants apart. It's negative where the saddle lies below the gas's level.", "eV": {"r²SCAN+rVV10": -0.28, "HSE06-D3(BJ)": -0.28, "rev-vdW-DF2": -0.21, "RPBE": 0.57, "ωB97M-V": -0.25}, "agreement": "The slab's 4 methods with dispersion agree on the sign, and span 0.07 eV, or 25% of r²SCAN+rVV10's value. RPBE, without dispersion, has the opposite sign to r²SCAN+rVV10.", "zero_point_term_to_add_eV": {"r²SCAN+rVV10": 0.02}}, {"quantity": "reverse barrier", "definition": "The energy of the saddle less that of the path's end.", "eV": {"r²SCAN+rVV10": 0.92, "HSE06-D3(BJ)": 0.94, "rev-vdW-DF2": 0.88, "RPBE": 0.9, "ωB97M-V": 0.95}, "agreement": "The slab's 4 methods with dispersion span 0.07 eV, or 8% of r²SCAN+rVV10's value.", "zero_point_term_to_add_eV": {"r²SCAN+rVV10": -0.01}}, {"quantity": "largest rise", "definition": "Each method's own largest rise from one state to a later one, between the reactants and the products, among the path's states that it calculated. In r²SCAN+rVV10 it's from the path's end to the products apart.", "eV": {"r²SCAN+rVV10": 0.49, "HSE06-D3(BJ)": 0.48, "rev-vdW-DF2": 0.38, "RPBE": 0.57, "ωB97M-V": 0.49}, "agreement": "The slab's 4 methods with dispersion span 0.11 eV, or 22% of r²SCAN+rVV10's value.", "zero_point_term_to_add_eV": {"r²SCAN+rVV10": -0.03}}, {"quantity": "adsorption energy", "definition": "The energy of the adsorbed complex less that of the reactants apart. It's negative where the gas binds, before it reacts. Only places near the reacting sites were searched.", "eV": {"r²SCAN+rVV10": -0.53, "HSE06-D3(BJ)": -0.51, "rev-vdW-DF2": -0.42, "RPBE": 0.28, "ωB97M-V": -0.47}, "agreement": "The slab's 4 methods with dispersion agree on the sign, and span 0.11 eV, or 21% of r²SCAN+rVV10's value. RPBE, without dispersion, has the opposite sign to r²SCAN+rVV10.", "zero_point_term_to_add_eV": {"r²SCAN+rVV10": 0.04}}, {"quantity": "reaction energy", "definition": "The energy of the products apart less that of the reactants apart. It's negative where the step releases energy. The surface after was relaxed from this path's end, and may not be in its lowest form.", "eV": {"r²SCAN+rVV10": -0.71, "HSE06-D3(BJ)": -0.74, "rev-vdW-DF2": -0.71, "RPBE": -0.55, "ωB97M-V": -0.71}, "agreement": "The slab's 4 methods with dispersion agree on the sign, and span 0.03 eV, or 4% of r²SCAN+rVV10's value. RPBE, without dispersion, has the same sign as r²SCAN+rVV10.", "zero_point_term_to_add_eV": {"r²SCAN+rVV10": 0.0}}, {"quantity": "reaction energy before anything leaves", "definition": "The energy of the path's end less that of the reactants apart.", "eV": {"r²SCAN+rVV10": -1.2, "HSE06-D3(BJ)": -1.22, "rev-vdW-DF2": -1.09, "RPBE": -0.33, "ωB97M-V": -1.2}, "agreement": "The slab's 4 methods with dispersion agree on the sign, and span 0.13 eV, or 11% of r²SCAN+rVV10's value. RPBE, without dispersion, has the same sign as r²SCAN+rVV10.", "zero_point_term_to_add_eV": {"r²SCAN+rVV10": 0.03}}, {"quantity": "desorption energy of what leaves", "definition": "The energy of the products apart less that of the path's end. It includes the surface's relaxation afterwards, and no barrier to it was searched for.", "eV": {"r²SCAN+rVV10": 0.49, "HSE06-D3(BJ)": 0.48, "rev-vdW-DF2": 0.38, "RPBE": -0.22, "ωB97M-V": 0.49}, "agreement": "The slab's 4 methods with dispersion agree on the sign, and span 0.11 eV, or 22% of r²SCAN+rVV10's value. RPBE, without dispersion, has the opposite sign to r²SCAN+rVV10.", "zero_point_term_to_add_eV": {"r²SCAN+rVV10": -0.03}}, {"quantity": "energy of the deepest bound state that a separate search found", "definition": "From the reactants apart. The potential proposed it, and DFT relaxed it. The way into it wasn't calculated. In it the exchange is done, and the molecule that is to leave is still adsorbed. It has the bonds In21–F91 2.34, In22–Cl99 2.56, In24–Cl99 2.55, F91–Si97 1.64, Si97–H98 1.48, Si97–C100 1.84 and Si97–C104 1.85 Å.", "eV": {"r²SCAN+rVV10": -1.31, "HSE06-D3(BJ)": -1.26, "rev-vdW-DF2": -1.13, "RPBE": -0.26, "ωB97M-V": -1.28}, "agreement": "The slab's 4 methods with dispersion agree on the sign, and span 0.18 eV, or 14% of r²SCAN+rVV10's value. RPBE, without dispersion, has the same sign as r²SCAN+rVV10."}, {"quantity": "rise from that state", "definition": "The energy of the leaving gas and the surface after the step, less that state's. It is the leaving molecule's desorption (with any later settling of the surface), after the exchange, from the most strongly bound state that a separate search found. It matters only if the molecule reaches that state. The other values count from the path's own states.", "eV": {"r²SCAN+rVV10": 0.61, "HSE06-D3(BJ)": 0.52, "rev-vdW-DF2": 0.43, "RPBE": -0.28, "ωB97M-V": 0.57}, "agreement": "The slab's 4 methods with dispersion span 0.18 eV, or 30% of r²SCAN+rVV10's value. RPBE, without dispersion, has the opposite sign to r²SCAN+rVV10."}], "rate_constants": {"about": "log₁₀ of rates in s⁻¹ over one saddle at one site, by harmonic transition-state theory. Each takes its method's energies, and r²SCAN+rVV10's quantum vibrations of the atoms that the zero-point terms cover, with those under 50 cm⁻¹ raised to that. The spread is that of the methods with dispersion. It isn't the whole error, since tunnelling, other paths, anharmonic motion and the other atoms' entropy are left out. None is given where a barrier is too low for the theory, or from a molecule that the method binds by under 3kT. They haven't been checked against measurements, and aren't rates of growth or etching.", "tables": [{"of": "From the gas over the saddle. It's for a free site and an ideal gas at 1 Torr, and holds while adsorbed molecules mostly desorb again. None is given where they would mostly fill the site.", "rates": [{"celsius": 150, "log10_per_second": {"r²SCAN+rVV10": 3.7, "HSE06-D3(BJ)": 3.8, "rev-vdW-DF2": 2.9, "RPBE": -6.3, "ωB97M-V": 3.5}, "spread_in_decades": 0.9}, {"celsius": 250, "log10_per_second": {"r²SCAN+rVV10": 3.3, "HSE06-D3(BJ)": 3.4, "rev-vdW-DF2": 2.6, "RPBE": -4.8, "ωB97M-V": 3.1}, "spread_in_decades": 0.8}, {"celsius": 350, "log10_per_second": {"r²SCAN+rVV10": 3.0, "HSE06-D3(BJ)": 3.1, "rev-vdW-DF2": 2.5, "RPBE": -3.8, "ωB97M-V": 2.8}, "spread_in_decades": 0.6}]}, {"of": "From the adsorbed complex over the saddle. The molecule can desorb instead, so this doesn't rank gases by how readily they react. Another stretch of the step rises by more than this barrier, so the whole step can be slower.", "rates": [{"celsius": 150, "log10_per_second": {"r²SCAN+rVV10": 10.3, "HSE06-D3(BJ)": 10.6, "rev-vdW-DF2": 10.8, "RPBE": null, "ωB97M-V": 10.8}, "spread_in_decades": 0.5}, {"celsius": 250, "log10_per_second": {"r²SCAN+rVV10": 10.9, "HSE06-D3(BJ)": 11.2, "rev-vdW-DF2": 11.3, "RPBE": null, "ωB97M-V": 11.3}, "spread_in_decades": 0.4}, {"celsius": 350, "log10_per_second": {"r²SCAN+rVV10": 11.3, "HSE06-D3(BJ)": 11.5, "rev-vdW-DF2": 11.6, "RPBE": null, "ωB97M-V": 11.6}, "spread_in_decades": 0.3}]}, {"of": "Backwards from the path's end over the saddle. The molecule can desorb instead, so this doesn't rank gases by how readily they react.", "rates": [{"celsius": 150, "log10_per_second": {"r²SCAN+rVV10": 1.6, "HSE06-D3(BJ)": 1.4, "rev-vdW-DF2": 2.1, "RPBE": null, "ωB97M-V": 1.3}, "spread_in_decades": 0.8}, {"celsius": 250, "log10_per_second": {"r²SCAN+rVV10": 3.7, "HSE06-D3(BJ)": 3.5, "rev-vdW-DF2": 4.1, "RPBE": null, "ωB97M-V": 3.4}, "spread_in_decades": 0.7}, {"celsius": 350, "log10_per_second": {"r²SCAN+rVV10": 5.1, "HSE06-D3(BJ)": 5.0, "rev-vdW-DF2": 5.4, "RPBE": null, "ωB97M-V": 4.9}, "spread_in_decades": 0.5}]}]}, "states": {"about": "All of these are r²SCAN+rVV10's, unless a key names another method. An atom's number is its place in the cell, and a bonded neighbour is any atom within about 1.3 times the sum of the covalent radii, which at a saddle can be a mere contact. Energies count from the surface before the step, with any arriving gas far away. An imaginary wavenumber is from DFT's curvature along a direction that the optimiser's model gave, so its size is a lower limit. A slab's gap and edges are those of the whole thin slab at its k-points, surface states and underside included, so they aren't the material's own. Where a molecule has no bound empty level, its LUMO is a state of its box. The dipole is the whole cell's, and is positive where its positive end is on top.", "in_order": [{"state": "the surface before the step", "is": "a minimum", "lengths_Å": {"F91–In22": 2.13}, "bonded_neighbours_Å": {"In22": "F41 2.08, F42 2.08, F74 2.09, F86 2.09, F88 2.10, F91 2.13", "F91": "In24 2.12, In22 2.13"}, "bader_charges_e": {"In22": 2.23, "F91": -0.73}, "gap_eV": {"r²SCAN+rVV10": 4.74, "HSE06-D3(BJ)": 6.19}, "band_edges_from_the_vacuum_eV": {"r²SCAN+rVV10": {"highest_filled": -9.61, "lowest_empty": -4.86}, "HSE06-D3(BJ)": {"highest_filled": -10.72, "lowest_empty": -4.54}}, "dipole_e_Å": -0.01}, {"state": "the arriving gas", "is": "a molecule of SiC₂H₇Cl", "lengths_Å": {"Si97–Cl99": 2.07}, "bonded_neighbours_Å": {"Si97": "H98 1.48, C100 1.86, C104 1.86, Cl99 2.07", "Cl99": "Si97 2.07"}, "bader_charges_e": {"Si97": 2.92, "Cl99": -0.8}, "homo_lumo_gap_eV": {"r²SCAN+rVV10": 7.35, "HSE06-D3(BJ)": 7.63}}, {"state": "the adsorbed complex", "is": "a minimum off the path, the lowest that was found with the gas whole, which may lie at another site", "energy_eV": -0.53, "lengths_Å": {"Si97–Cl99": 2.06, "H98–In23": 2.14, "Si97–In23": 3.45}, "bonded_neighbours_Å": {"In23": "F87 2.09, F85 2.10, F83 2.10, F68 2.11, F88 2.11, F92 2.18, H98 2.14", "Si97": "H98 1.51, C100 1.85, C104 1.85, Cl99 2.06", "H98": "Si97 1.51, In23 2.14", "Cl99": "Si97 2.06"}, "bader_charges_e": {"In23": 2.2, "Si97": 2.92, "H98": -0.68, "Cl99": -0.79, "sum over the atoms from the gas": 0.1}, "gap_eV": {"r²SCAN+rVV10": 3.22, "HSE06-D3(BJ)": 4.15}, "dipole_e_Å": 0.1, "other_bonds_since_the_reactants": "In23–H98 formed"}, {"state": "the path's start", "is": "a minimum", "energy_eV": -0.48, "lengths_Å": {"Cl99–In22": 2.86, "Si97–F91": 2.97, "Si97–Cl99": 2.12, "F91–In22": 2.21}}, {"state": "the saddle", "is": "a saddle", "energy_eV": -0.28, "lengths_Å": {"Cl99–In22": 2.53, "Si97–F91": 2.13, "Si97–Cl99": 2.24, "F91–In22": 3.29}, "angles_deg": {"Si97–Cl99–In22": 122, "F91–In22–Cl99": 55, "Cl99–Si97–F91": 79, "In22–F91–Si97": 98}, "imaginary_wavenumber_per_cm": 52, "bonded_neighbours_Å": {"In22": "F86 2.05, F41 2.07, F42 2.08, F88 2.10, F74 2.11, Cl99 2.53", "F91": "In24 2.03, Si97 2.13", "Si97": "H98 1.50, C100 1.85, C104 1.86, F91 2.13, Cl99 2.24", "Cl99": "Si97 2.24, In22 2.53"}, "bader_charges_e": {"In22": 2.17, "F91": -0.8, "Si97": 2.91, "Cl99": -0.68}, "gap_eV": {"r²SCAN+rVV10": 2.74, "HSE06-D3(BJ)": 3.66}, "dipole_e_Å": 0.13}, {"state": "the path's end", "is": "a minimum", "energy_eV": -1.2, "lengths_Å": {"Cl99–In22": 2.36, "Si97–F91": 1.66, "Si97–Cl99": 4.02, "F91–In22": 4.1}, "bonded_neighbours_Å": {"In22": "F41 2.09, F42 2.10, F86 2.11, F88 2.14, F74 2.15, Cl99 2.36", "F91": "Si97 1.66, In24 2.20", "Si97": "H98 1.48, F91 1.66, C104 1.84, C100 1.84", "Cl99": "In22 2.36"}, "bader_charges_e": {"In22": 2.12, "F91": -0.87, "Si97": 3.01, "Cl99": -0.61}, "gap_eV": {"r²SCAN+rVV10": 2.72, "HSE06-D3(BJ)": 3.69}, "dipole_e_Å": 0.26}, {"state": "the surface after the step", "is": "a minimum", "lengths_Å": {"Cl99–In22": 2.55}, "bonded_neighbours_Å": {"In22": "F41 2.07, F42 2.08, F86 2.08, F74 2.10, F88 2.10, Cl99 2.55", "Cl99": "In24 2.54, In22 2.55"}, "bader_charges_e": {"In22": 2.16, "Cl99": -0.57}, "gap_eV": {"r²SCAN+rVV10": 3.76, "HSE06-D3(BJ)": 4.8}, "band_edges_from_the_vacuum_eV": {"r²SCAN+rVV10": {"highest_filled": -8.6, "lowest_empty": -4.84}, "HSE06-D3(BJ)": {"highest_filled": -9.31, "lowest_empty": -4.51}}, "dipole_e_Å": -0.01, "other_bonds_since_the_reactants": "In24–Cl99 formed"}, {"state": "the leaving gas", "is": "a molecule of SiC₂H₇F", "lengths_Å": {"Si97–F91": 1.61}, "bonded_neighbours_Å": {"F91": "Si97 1.61", "Si97": "H98 1.49, F91 1.61, C100 1.85, C104 1.85"}, "bader_charges_e": {"F91": -0.88, "Si97": 3.03}, "homo_lumo_gap_eV": {"r²SCAN+rVV10": 7.65, "HSE06-D3(BJ)": 7.99}}]}, "structures": {"about": "Positions in Å of the reacting groups and the atoms that hold them, with the vacuum along +z. The minima and saddles are r²SCAN+rVV10's. The slab is periodic in its plane, so two bonded atoms may be printed a cell apart.", "the path's start": "In22 2.00 -0.15 15.06; In24 4.40 -2.56 14.81; F41 0.37 1.08 15.52; F42 1.43 0.55 13.14; F74 3.31 1.37 15.65; F86 3.29 -1.15 13.74; F88 0.46 -1.56 14.90; F91 3.53 -1.28 16.20; Si97 2.89 -0.86 19.06; H98 2.27 -0.66 20.40; Cl99 1.25 -0.40 17.81; C100 4.22 0.39 18.77; H101 3.84 1.41 18.88; H102 5.02 0.25 19.51; H103 4.65 0.28 17.78; C104 3.40 -2.63 18.86; H105 3.67 -3.06 19.83; H106 2.60 -3.23 18.43; H107 4.26 -2.71 18.19", "the saddle": "In22 1.86 -0.07 15.01; In24 4.53 -2.61 14.90; F41 0.22 1.04 15.58; F42 1.46 0.65 13.10; F74 3.31 1.33 15.62; F86 3.36 -1.11 14.07; F88 0.39 -1.52 14.61; F91 4.36 -1.52 16.60; Si97 3.59 -1.37 18.58; H98 2.70 -1.21 19.77; Cl99 1.74 -0.97 17.37; C100 4.75 0.07 18.72; H101 4.19 1.00 18.56; H102 5.13 0.10 19.74; H103 5.58 0.04 18.02; C104 4.11 -3.15 18.71; H105 4.29 -3.37 19.76; H106 3.28 -3.79 18.39; H107 4.99 -3.40 18.12", "the path's end": "In22 1.81 -0.09 15.14; In24 4.53 -2.70 14.88; F41 0.07 0.98 15.55; F42 1.53 0.57 13.17; F74 3.21 1.48 15.55; F86 3.52 -1.04 14.34; F88 0.38 -1.56 14.53; F91 4.87 -2.12 16.97; Si97 5.65 -2.16 18.44; H98 4.54 -2.33 19.40; Cl99 1.97 -0.97 17.32; C100 6.50 -0.54 18.60; H101 5.84 0.29 18.33; H102 6.82 -0.39 19.64; H103 7.40 -0.50 17.98; C104 6.78 -3.61 18.36; H105 7.30 -3.73 19.32; H106 6.25 -4.54 18.15; H107 7.54 -3.45 17.59", "the deeper bound state": "In21 -0.87 2.64 15.09; In22 1.96 -0.04 14.98; In24 4.40 -2.55 14.91; F41 0.35 1.06 15.68; F42 1.40 0.63 13.10; F74 3.20 1.55 15.56; F86 3.43 -1.02 13.88; F88 0.45 -1.50 14.87; F91 -1.37 2.80 17.37; Si97 -2.43 3.09 18.59; H98 -1.57 3.03 19.80; Cl99 3.33 -1.22 16.80; C100 -3.68 1.73 18.56; H101 -3.19 0.75 18.54; H102 -4.31 1.77 19.46; H103 -4.32 1.83 17.69; C104 -3.11 4.79 18.32; H105 -4.08 4.75 17.81; H106 -3.28 5.29 19.28; H107 -2.42 5.40 17.74"}, "run_times": ["search for a molecule's low forms with the learned potential OrbMol-v2, 2 runs (11 atoms): 16 s each on 8 vCPUs (AMD EPYC).", "search for the step's paths with the learned potential PET-MAD and D3(BJ) (107 atoms): 3,245 s on 16 vCPUs (AMD EPYC).", "r²SCAN+rVV10 relaxation, with the learned potential PET-MAD choosing the steps, 12 runs (96 to 107 atoms): 25 to 167 s each on 16 vCPUs (AMD EPYC, Intel Xeon).", "r²SCAN+rVV10 single point, with a search for lower electronic states, 15 runs (96 to 107 atoms): 42 to 308 s each on 16 vCPUs (AMD EPYC, Intel Xeon).", "r²SCAN+rVV10 relaxation of a molecule in the DFT code, with the learned potential PET-MAD choosing the steps, 3 runs (11 atoms): 23 to 35 s each on 8 vCPUs (AMD EPYC).", "r²SCAN+rVV10 single point of a molecule in the DFT code, with a search for lower electronic states, 5 runs (11 atoms): 29 to 39 s each on 8 vCPUs (AMD EPYC).", "r²SCAN+rVV10 search for saddles and their ends in the DFT code, with the learned potential PET-MAD choosing the steps (107 atoms): 1,322 s on 16 vCPUs (AMD EPYC).", "rev-vdW-DF2 single point of a molecule in the DFT code, with a search for lower electronic states, 4 runs (11 atoms): 20 to 28 s each on 8 vCPUs (AMD EPYC).", "RPBE single point of a molecule in the DFT code, with a search for lower electronic states, 4 runs (11 atoms): 11 to 15 s each on 8 vCPUs (AMD EPYC).", "HSE06-D3(BJ) single point of a molecule in the DFT code, with a search for lower electronic states, 4 runs (11 atoms): 24 to 35 s each on 8 vCPUs (AMD EPYC).", "ωB97M-V single point of a molecule in the DFT code, with a search for lower electronic states, 2 runs (11 atoms): 62 to 90 s each on 8 vCPUs (AMD EPYC).", "rev-vdW-DF2 single point, with a search for lower electronic states, 4 runs (96 to 107 atoms): 25 to 71 s each on 16 vCPUs (AMD EPYC, Intel Xeon).", "RPBE single point, with a search for lower electronic states, 4 runs (96 to 107 atoms): 19 to 101 s each on 16 vCPUs (AMD EPYC, Intel Xeon).", "HSE06-D3(BJ) single point, with a search for lower electronic states, 3 runs (96 atoms): 14 to 15 s each on one H200.", "ωB97M-V single point, with a search for lower electronic states, 2 runs (96 atoms): 20 to 21 s each on one H200.", "rev-vdW-DF2 single points on 4 structures in the DFT code, with a search for lower electronic states (107 atoms): 127 s on 16 vCPUs (AMD EPYC).", "RPBE single points on 4 structures in the DFT code, with a search for lower electronic states (107 atoms): 93 s on 16 vCPUs (AMD EPYC).", "HSE06-D3(BJ) single points on 4 structures in the DFT code, with a search for lower electronic states (107 atoms): 61 s on one H200.", "ωB97M-V single points on 4 structures in the DFT code, with a search for lower electronic states (107 atoms): 103 s on one H200.", "r²SCAN+rVV10 force constants by finite differences in the DFT code, 5 runs (96 to 107 atoms): 259 to 799 s each on 16 vCPUs (AMD EPYC).", "r²SCAN+rVV10 force constants by finite differences in the DFT code, 2 runs (11 atoms): 246 to 304 s each on 8 vCPUs (AMD EPYC).", "search for bound states with the learned potential PET-MAD and D3(BJ) (107 atoms): 222 s on 16 vCPUs (AMD EPYC).", "HSE06-D3(BJ) single point, with a search for lower electronic states (107 atoms): 20 s on one H100.", "ωB97M-V single point, with a search for lower electronic states, 2 runs (96 to 107 atoms): 24 to 32 s each on one H100.", "search for low forms with the learned potential PET-MAD and D3(BJ) (96 atoms): 831 s on 16 vCPUs (AMD EPYC).", "r²SCAN+rVV10 relaxation of a molecule in the DFT code, with the learned potential OrbMol-v2 choosing the steps, 2 runs (11 atoms): 19 to 21 s each on 16 vCPUs (AMD EPYC).", "a run of the DFT code that needed more memory, 2 runs (11 atoms): 24 to 42 s each on 8 vCPUs (AMD EPYC).", "ωB97M-V single point of a molecule in the DFT code, with a search for lower electronic states (11 atoms): 19 s on one H100.", "ωB97M-V single point of a molecule in the DFT code, with a search for lower electronic states (11 atoms): 17 s on one H200."]}